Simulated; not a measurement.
{"material": "amorphous Mg₀.₅Y₀.₅O₀.₉₁N₀.₂₃ on monolayer WS₂", "family": "amorphous insulators on monolayer channels", "design": {"channel": "WS2", "host": "Y", "guest": "Mg", "share": 0.5, "nitrogen": 0.2}, "what": "one periodic stack of amorphous Mg₀.₅Y₀.₅O₀.₉₁N₀.₂₃ and monolayer WS₂, with two interfaces", "formula": "Mg29W12Y29H8N13O57S24", "method": "A stack is periodic, with one perfect trigonal prismatic sheet of 12 formula units between the two faces of a film of the insulator. The film was melted and quenched alone by the learned potential PET-MAD, with every mass set to 25 u, and four hydrogens on each face, which extra anions balance (two H₂O in an oxide). Restraints kept it within 21 Å, the anions apart, and each hydrogen on an anion near its face. That potential, with D3's dispersion, laid the sheet on the film and set the stack's height. Then r²SCAN+rVV10 relaxed its atoms for up to about eight steps at Γ, and r²SCAN at one other k-point lined up the sheet and the film's middle by the potentials at their atoms. The insulator's edges are medians over 6 cells of the glass alone, which PET-MAD quenched and r²SCAN relaxed. They are from PBE0 with 1/ε∞ of exact exchange, in one snapshot of PET-MAD's zero-point and 300 K vibrations. The sheet is cut from the 2H crystal, as r²SCAN+rVV10 relaxes that. Its edges are the free sheet's in HSE06, each moved as spin–orbit coupling moves r²SCAN's. The code is our DFT code, but for the crystal, the spin–orbit shifts and the glass's ε∞, which are VASP's.", "check_against_measurements": {"summary": "This method failed its check, against 20 barriers for holes by photoemission on MoS₂ and WS₂ of one or more layers. A change of insulator was 1.31 eV off (root mean square), where 0.5 was allowed and predicting no change gives 1.28. The values were 1.0 eV off, and the worst, one each of TiO₂ and ZnO, 2.5 eV. Three changes of channel on silica were 0.95 eV off, against 0.57. Six conduction edges by internal photoemission were from 0.4 eV too low to 1.4 eV too high. These figures are from before hydrogen was tethered to the anions in the melt. The channel's gap, which the barrier for electrons subtracts, is unchecked, as are the density, the permittivity and the bonds.", "properties": {}}, "caveats": ["The barriers rest on the dipoles of the film's faces, which the potential and the assumed amount of hydrogen set, and the standard errors leave that out. The potential feels no long-range field, and nothing keeps a film unpolarised. So a stack's barriers are for the film's middle, between faces whose own can differ by 2 eV. An insulator that is grown on a sheet may meet it quite differently, and its screening of the sheet's gap isn't included.", "A stack has a gap if r²SCAN gives it over 0.3 eV at its one k-point. The others are averaged in, and the mean is unsound if they are the majority.", "By our own rule, a cell is partly crystallised if its cations' strongest Bragg peak is over half a perfect crystal's. Glassy ones have 0.15 to 0.4 of it, and some lie between.", "The hybrid's gaps of these glasses can miss those of real films by about 2 eV either way. Silica's is 9.9 eV against a measured 8.9 (Afanas'ev and Stesmans, 2000).", "The quick quench leaves defects in some films, such as molecules of water, or silicon with under four anions."], "against_photoemission": "This very pair wasn't compared. In the check's Y₂O₃ on monolayer WS₂, the barrier for holes is 1.40 eV below one group's measured value. Nitrogen moves the valence edge, and this design may miss by another amount.", "this_stack": {"electron_barrier_ev": null, "hole_barrier_ev": null, "r2scan_gap_at_one_k_point_ev": 0.119}, "mean_of_all_stacks": {"electron_barrier_ev": null, "hole_barrier_ev": null, "percent_with_a_gap": 31.25}, "partly_crystallised": false, "strongest_bragg_peak_of_the_cations": 0.299, "closest_pair_across_without_hydrogen": {"atoms": "S–O", "angstrom": 2.8}, "hydrogens_on_no_anion": 0, "oxygens_with_two_or_more_hydrogens": 0, "quench_ps": 14.4, "structure_from_learned_potential": {"lattice_angstrom": [[10.97, 0.0, 0.0], [-5.485, 9.5, 0.0], [0.0, 0.0, 24.935]], "sites_fractional": [["W", 0.1709, 0.6608, 0.0506], ["S", 0.8387, 0.3276, 0.9877], ["S", 0.8387, 0.3285, 0.1134], ["W", 0.3403, 0.9947, 0.0491], ["S", 0.0057, 0.6589, 0.9864], ["S", 0.0047, 0.6636, 0.1128], ["W", 0.1732, 0.1639, 0.0483], ["S", 0.8371, 0.8268, 0.9865], ["S", 0.8416, 0.8282, 0.1084], ["W", 0.3379, 0.4941, 0.0508], ["S", 0.006, 0.1643, 0.9866], ["S", 0.006, 0.1603, 0.1122], ["W", 0.5049, 0.8289, 0.0513], ["S", 0.1724, 0.4952, 0.9878], ["S", 0.1717, 0.4949, 0.1135], ["W", 0.5059, 0.3291, 0.0501], ["S", 0.174, 0.9955, 0.9856], ["S", 0.172, 0.9952, 0.1085], ["W", 0.671, 0.6594, 0.0497], ["S", 0.341, 0.3309, 0.9866], ["S", 0.3377, 0.3267, 0.1126], ["W", 0.8395, 0.9964, 0.0488], ["S", 0.5037, 0.662, 0.9891], ["S", 0.507, 0.6626, 0.1136], ["W", 0.6725, 0.1615, 0.0507], ["S", 0.3379, 0.8258, 0.9881], ["S", 0.3372, 0.8292, 0.1134], ["W", 0.8389, 0.4952, 0.0502], ["S", 0.5075, 0.1631, 0.9878], ["S", 0.5045, 0.1612, 0.1127], ["W", 0.0066, 0.8265, 0.0475], ["S", 0.6724, 0.4948, 0.9871], ["S", 0.6725, 0.4956, 0.1131], ["W", 0.0059, 0.3289, 0.0505], ["S", 0.6704, 0.9938, 0.988], ["S", 0.6743, 0.9953, 0.1131], ["Y", 0.6214, 0.8828, 0.2582], ["O", 0.7701, 0.4747, 0.8082], ["Y", 0.7968, 0.4379, 0.7092], ["Mg", 0.184, 0.6103, 0.789], ["O", 0.7667, 0.1663, 0.8354], ["Mg", 0.364, 0.2615, 0.812], ["O", 0.7084, 0.6266, 0.719], ["O", 0.7385, 0.9113, 0.5376], ["O", 0.6921, 0.0569, 0.3186], ["Mg", 0.476, 0.2864, 0.6041], ["O", 0.7303, 0.5476, 0.5088], ["O", 0.4706, 0.1687, 0.8064], ["N", 0.8339, 0.6099, 0.3572], ["O", 0.2863, 0.3124, 0.4799], ["O", 0.2798, 0.2451, 0.736], ["N", 0.0022, 0.1709, 0.7791], ["Mg", 0.1851, 0.1924, 0.4177], ["O", 0.6288, 0.5313, 0.2771], ["Mg", 0.8493, 0.2539, 0.295], ["Mg", 0.9576, 0.3346, 0.4262], ["Mg", 0.4292, 0.6188, 0.5812], ["Mg", 0.3113, 0.907, 0.4176], ["Mg", 0.6875, 0.424, 0.3267], ["O", 0.3869, 0.1451, 0.2729], ["Mg", 0.9821, 0.0224, 0.2602], ["N", 0.077, 0.735, 0.2866], ["Y", 0.2695, 0.9086, 0.2537], ["Y", 0.8147, 0.1269, 0.7309], ["O", 0.4712, 0.4542, 0.5773], ["Y", 0.3302, 0.9099, 0.6068], ["Y", 0.1101, 0.6119, 0.3469], ["Mg", 0.672, 0.2669, 0.814], ["N", 0.5582, 0.3573, 0.6749], ["N", 0.5592, 0.7009, 0.6502], ["O", 0.3639, 0.7467, 0.4338], ["Mg", 0.8591, 0.0455, 0.3528], ["O", 0.8717, 0.8059, 0.4529], ["O", 0.4635, 0.4689, 0.8015], ["Y", 0.4689, 0.7823, 0.7187], ["O", 0.5184, 0.5193, 0.3972], ["O", 0.2356, 0.8918, 0.5183], ["Y", 0.0545, 0.9973, 0.7765], ["Y", 0.1201, 0.5341, 0.6664], ["Y", 0.3375, 0.5426, 0.4256], ["Mg", 0.5484, 0.1155, 0.2962], ["Y", 0.7157, 0.7338, 0.3787], ["O", 0.5186, 0.6475, 0.4971], ["Y", 0.86, 0.7035, 0.2672], ["O", 0.9291, 0.331, 0.678], ["Y", 0.1389, 0.3336, 0.5384], ["Y", 0.4531, 0.4701, 0.712], ["Mg", 0.0935, 0.8023, 0.7034], ["O", 0.2134, 0.091, 0.8514], ["Mg", 0.5381, 0.9141, 0.3717], ["O", 0.2386, 0.0473, 0.4219], ["O", 0.0652, 0.0369, 0.5161], ["O", 0.9809, 0.5787, 0.5244], ["Y", 0.4359, 0.4896, 0.3151], ["Mg", 0.6074, 0.2136, 0.4343], ["O", 0.2545, 0.516, 0.3428], ["O", 0.1816, 0.4455, 0.8315], ["O", 0.5834, 0.7016, 0.8686], ["O", 0.2743, 0.2756, 0.3471], ["O", 0.5402, 0.7427, 0.3252], ["O", 0.1354, 0.466, 0.4645], ["O", 0.9061, 0.2486, 0.5433], ["Mg", 0.775, 0.8361, 0.7001], ["N", 0.0289, 0.6029, 0.7345], ["Y", 0.4555, 0.1361, 0.7167], ["Y", 0.306, 0.9216, 0.8331], ["O", 0.1362, 0.7372, 0.6322], ["O", 0.9607, 0.3888, 0.3496], ["Mg", 0.7457, 0.7355, 0.5172], ["O", 0.1419, 0.7149, 0.8445], ["Mg", 0.0766, 0.8813, 0.4699], ["Mg", 0.3569, 0.1479, 0.353], ["Y", 0.2937, 0.1126, 0.5214], ["Mg", 0.6311, 0.8911, 0.609], ["O", 0.9148, 0.7912, 0.8105], ["Y", 0.6426, 0.9316, 0.8453], ["Y", 0.1938, 0.6689, 0.5052], ["O", 0.4641, 0.9526, 0.6769], ["N", 0.0073, 0.9339, 0.6882], ["Y", 0.8879, 0.0253, 0.4719], ["Y", 0.5502, 0.8697, 0.4873], ["O", 0.7985, 0.3497, 0.4527], ["Mg", 0.9677, 0.6437, 0.8084], ["O", 0.7154, 0.3053, 0.267], ["Y", 0.954, 0.9742, 0.6048], ["O", 0.4068, 0.7732, 0.8058], ["Y", 0.8763, 0.5819, 0.4411], ["O", 0.805, 0.8759, 0.2206], ["O", 0.9737, 0.1808, 0.2856], ["O", 0.7031, 0.9179, 0.4151], ["N", 0.2857, 0.5463, 0.7223], ["O", 0.2405, 0.9507, 0.7521], ["Mg", 0.1901, 0.1424, 0.6673], ["Mg", 0.1056, 0.3098, 0.3388], ["Y", 0.5164, 0.4428, 0.4902], ["N", 0.1009, 0.7386, 0.4201], ["Mg", 0.9119, 0.2081, 0.6206], ["Y", 0.7922, 0.373, 0.5413], ["Mg", 0.9692, 0.6696, 0.5889], ["Y", 0.7002, 0.6284, 0.8063], ["N", 0.7998, 0.0153, 0.6516], ["O", 0.5169, 0.017, 0.4395], ["N", 0.3069, 0.0994, 0.6115], ["O", 0.8529, 0.7535, 0.5831], ["O", 0.5604, 0.2518, 0.364], ["O", 0.3741, 0.9517, 0.3394], ["O", 0.4835, 0.9526, 0.2371], ["O", 0.491, 0.977, 0.8871], ["Y", 0.9795, 0.2352, 0.8569], ["Mg", 0.022, 0.8163, 0.3587], ["Y", 0.6734, 0.5798, 0.6261], ["Mg", 0.171, 0.3506, 0.7599], ["O", 0.8244, 0.4912, 0.6191], ["O", 0.2224, 0.5373, 0.5754], ["O", 0.5369, 0.2552, 0.5207], ["O", 0.4489, 0.8236, 0.5648], ["N", 0.8913, 0.8843, 0.3234], ["O", 0.8603, 0.0026, 0.8792], ["O", 0.1163, 0.9843, 0.2256], ["O", 0.6835, 0.8876, 0.761], ["O", 0.6804, 0.2207, 0.7377], ["N", 0.999, 0.1803, 0.4088], ["Mg", 0.3867, 0.5832, 0.8341], ["O", 0.0997, 0.2156, 0.6148], ["H", 0.1264, 0.0055, 0.1877], ["H", 0.3705, 0.1973, 0.2459], ["H", 0.8118, 0.8743, 0.1818], ["H", 0.7051, 0.3272, 0.2306], ["H", 0.1819, 0.0834, 0.8879], ["H", 0.8852, 0.9382, 0.8951], ["H", 0.5891, 0.6867, 0.9066], ["H", 0.5269, 0.0593, 0.9095]]}, "structure_after_r2scan": {"lattice_angstrom": [[10.97, 0.0, 0.0], [-5.485, 9.5, 0.0], [0.0, 0.0, 24.935]], "sites_fractional": [["W", 0.1623, 0.5953, 0.0492], ["S", 0.8292, 0.2616, 0.9872], ["S", 0.8291, 0.2627, 0.1133], ["W", 0.3299, 0.9282, 0.0496], ["S", 0.9953, 0.5937, 0.9856], ["S", 0.9963, 0.596, 0.1122], ["W", 0.163, 0.0949, 0.0504], ["S", 0.8281, 0.7616, 0.986], ["S", 0.8314, 0.7608, 0.1112], ["W", 0.3274, 0.4276, 0.0509], ["S", 0.9972, 0.0965, 0.9876], ["S", 0.9953, 0.0947, 0.1129], ["W", 0.4942, 0.762, 0.05], ["S", 0.1621, 0.4275, 0.9868], ["S", 0.1614, 0.4296, 0.1133], ["W", 0.4959, 0.2635, 0.0516], ["S", 0.1641, 0.9295, 0.9862], ["S", 0.1624, 0.9253, 0.1118], ["W", 0.6626, 0.5951, 0.0499], ["S", 0.3298, 0.2625, 0.9879], ["S", 0.3278, 0.2616, 0.1141], ["W", 0.8287, 0.9285, 0.0494], ["S", 0.4937, 0.5935, 0.9883], ["S", 0.4959, 0.5959, 0.1131], ["W", 0.6619, 0.096, 0.0505], ["S", 0.329, 0.7622, 0.9861], ["S", 0.3275, 0.761, 0.1127], ["W", 0.8295, 0.4291, 0.0498], ["S", 0.4962, 0.0996, 0.989], ["S", 0.4949, 0.0948, 0.1139], ["W", 0.9962, 0.7608, 0.0483], ["S", 0.6614, 0.4279, 0.9873], ["S", 0.6644, 0.4305, 0.1136], ["W", 0.9959, 0.2623, 0.0505], ["S", 0.6613, 0.9293, 0.9872], ["S", 0.6612, 0.9284, 0.1126], ["Y", 0.6251, 0.9019, 0.2574], ["O", 0.7725, 0.4936, 0.8102], ["Y", 0.798, 0.4542, 0.7094], ["Mg", 0.1844, 0.6231, 0.7899], ["O", 0.7631, 0.1799, 0.8431], ["Mg", 0.3667, 0.2762, 0.8138], ["O", 0.7117, 0.6412, 0.7191], ["O", 0.7395, 0.9275, 0.5375], ["O", 0.6917, 0.0752, 0.3171], ["Mg", 0.4737, 0.3005, 0.6044], ["O", 0.7317, 0.5656, 0.5112], ["O", 0.4732, 0.1817, 0.8099], ["N", 0.8321, 0.6316, 0.3577], ["O", 0.2898, 0.3327, 0.478], ["O", 0.2809, 0.2575, 0.7377], ["N", 0.9981, 0.1839, 0.7783], ["Mg", 0.183, 0.2105, 0.4172], ["O", 0.6234, 0.5352, 0.2749], ["Mg", 0.8538, 0.276, 0.2934], ["Mg", 0.9597, 0.3564, 0.4247], ["Mg", 0.4287, 0.634, 0.5816], ["Mg", 0.3146, 0.9258, 0.4157], ["Mg", 0.6834, 0.444, 0.332], ["O", 0.4048, 0.1658, 0.2751], ["Mg", 0.9891, 0.0395, 0.2587], ["N", 0.0792, 0.7611, 0.2843], ["Y", 0.2793, 0.9298, 0.2535], ["Y", 0.813, 0.141, 0.7286], ["O", 0.4692, 0.467, 0.5762], ["Y", 0.3326, 0.9291, 0.6068], ["Y", 0.1161, 0.6355, 0.3448], ["Mg", 0.6769, 0.2858, 0.816], ["N", 0.5588, 0.3703, 0.6751], ["N", 0.5622, 0.7157, 0.6498], ["O", 0.3681, 0.7643, 0.431], ["Mg", 0.8605, 0.0642, 0.3517], ["O", 0.8741, 0.8256, 0.4537], ["O", 0.4667, 0.484, 0.8023], ["Y", 0.4689, 0.7953, 0.7179], ["O", 0.522, 0.5393, 0.3958], ["O", 0.2343, 0.9096, 0.5189], ["Y", 0.0584, 0.0144, 0.7756], ["Y", 0.1201, 0.5485, 0.6664], ["Y", 0.3368, 0.557, 0.4247], ["Mg", 0.559, 0.1482, 0.3111], ["Y", 0.7187, 0.7555, 0.3805], ["O", 0.5163, 0.6629, 0.4965], ["Y", 0.8535, 0.7133, 0.2702], ["O", 0.9271, 0.3462, 0.6772], ["Y", 0.1438, 0.3532, 0.5378], ["Y", 0.4558, 0.4852, 0.7125], ["Mg", 0.0964, 0.8174, 0.7041], ["O", 0.213, 0.1073, 0.8525], ["Mg", 0.5353, 0.9206, 0.3717], ["O", 0.2398, 0.0665, 0.4207], ["O", 0.0681, 0.0606, 0.5146], ["O", 0.985, 0.6002, 0.5245], ["Y", 0.4389, 0.514, 0.3138], ["Mg", 0.6053, 0.2309, 0.4407], ["O", 0.2561, 0.5367, 0.3415], ["O", 0.1823, 0.4556, 0.8331], ["O", 0.5838, 0.7157, 0.8698], ["O", 0.2756, 0.2976, 0.3466], ["O", 0.5471, 0.7601, 0.3238], ["O", 0.1363, 0.4853, 0.4643], ["O", 0.9087, 0.2637, 0.5418], ["Mg", 0.775, 0.8489, 0.698], ["N", 0.0306, 0.6194, 0.7361], ["Y", 0.4582, 0.1523, 0.7187], ["Y", 0.3092, 0.9334, 0.8333], ["O", 0.1412, 0.7559, 0.6335], ["O", 0.965, 0.4115, 0.3479], ["Mg", 0.7508, 0.7552, 0.5181], ["O", 0.1436, 0.7282, 0.8472], ["Mg", 0.0798, 0.9023, 0.4687], ["Mg", 0.3555, 0.1726, 0.3539], ["Y", 0.2961, 0.1312, 0.5203], ["Mg", 0.6342, 0.9053, 0.608], ["O", 0.9168, 0.8124, 0.8152], ["Y", 0.6472, 0.9427, 0.8438], ["Y", 0.1971, 0.6884, 0.5045], ["O", 0.4633, 0.9684, 0.6783], ["N", 0.0097, 0.9511, 0.6884], ["Y", 0.8881, 0.0508, 0.473], ["Y", 0.5506, 0.8853, 0.4869], ["O", 0.8012, 0.3713, 0.4529], ["Mg", 0.9706, 0.6628, 0.8102], ["O", 0.7149, 0.3262, 0.2724], ["Y", 0.962, 0.9942, 0.6036], ["O", 0.407, 0.7842, 0.8056], ["Y", 0.88, 0.6042, 0.4414], ["O", 0.8097, 0.8887, 0.2187], ["O", 0.9751, 0.1994, 0.2824], ["O", 0.7051, 0.9384, 0.4152], ["N", 0.286, 0.5578, 0.722], ["O", 0.241, 0.964, 0.7538], ["Mg", 0.1929, 0.162, 0.6671], ["Mg", 0.1069, 0.3292, 0.3368], ["Y", 0.5197, 0.4622, 0.4885], ["N", 0.1047, 0.7594, 0.4189], ["Mg", 0.9149, 0.2253, 0.6194], ["Y", 0.7979, 0.3948, 0.5414], ["Mg", 0.9745, 0.6903, 0.5895], ["Y", 0.7023, 0.6441, 0.8058], ["N", 0.804, 0.0316, 0.6506], ["O", 0.5175, 0.0338, 0.4401], ["N", 0.3025, 0.115, 0.6101], ["O", 0.8563, 0.7731, 0.5847], ["O", 0.5574, 0.2725, 0.3707], ["O", 0.3847, 0.967, 0.3379], ["O", 0.4567, 0.9117, 0.2252], ["O", 0.4929, 0.9809, 0.889], ["Y", 0.9794, 0.2435, 0.8563], ["Mg", 0.0233, 0.8372, 0.3577], ["Y", 0.6737, 0.5924, 0.6243], ["Mg", 0.1721, 0.3639, 0.7602], ["O", 0.8312, 0.5121, 0.6199], ["O", 0.2225, 0.555, 0.5756], ["O", 0.5393, 0.2719, 0.5186], ["O", 0.4497, 0.8407, 0.5648], ["N", 0.8918, 0.9044, 0.3223], ["O", 0.8667, 0.0083, 0.8785], ["O", 0.1438, 0.0324, 0.2222], ["O", 0.684, 0.9001, 0.7599], ["O", 0.6831, 0.2374, 0.7402], ["N", 0.9991, 0.2004, 0.4074], ["Mg", 0.3876, 0.596, 0.8346], ["O", 0.103, 0.2369, 0.615], ["H", 0.1875, 0.1007, 0.1939], ["H", 0.4047, 0.2325, 0.2503], ["H", 0.8149, 0.8854, 0.1803], ["H", 0.6867, 0.3528, 0.24], ["H", 0.1676, 0.0951, 0.8866], ["H", 0.8958, 0.9398, 0.8704], ["H", 0.6042, 0.7015, 0.9061], ["H", 0.5478, 0.0804, 0.8959]]}, "definitions": "The barrier for holes is the channel's valence edge less the insulator's, and that for electrons is the insulator's conduction edge less the channel's. By our own rule, the glass's valence edge passes over one filled level for every 20 anions, which in oxides usually puts it 0.2 to 0.7 eV under the highest, and with nitrogen can put it further. Its conduction edge passes over up to as many empty levels that are spread over fewer than ten atoms.", "notes_on_the_results": {"why_null": "Most of this design's stacks have no gap, so charge can cross their interfaces and pin the line-up. The mean barriers are left null, as are those of each stack with no gap."}, "run_times": ["r²SCAN and HSE06 on the channel in our DFT code, 2 runs (3 to 12 atoms): 22 to 28 s each on 16 vCPUs (AMD EPYC, Intel Xeon).", "melt, quench and vibrations of the glass with PET-MAD, 6 runs (111 atoms): 2,197 to 2,276 s each on 4 vCPUs (AMD EPYC).", "r²SCAN relaxation of the glass in our DFT code, 6 runs (111 atoms): 124 to 615 s each on 16 vCPUs (AMD EPYC, Intel Xeon).", "levels of the glass in our DFT code, once with HSE06 and twice with dielectric-dependent PBE0, 6 runs (111 atoms): 266 to 409 s each on 16 vCPUs (AMD EPYC).", "melt and quench of the film with PET-MAD, 16 runs (136 atoms): 1,553 to 2,861 s each on 4 vCPUs (AMD EPYC).", "relaxation of the sheet on the film with PET-MAD and D3, 16 runs (172 atoms): 192 to 574 s each on 4 vCPUs (AMD EPYC, Intel Xeon).", "r²SCAN+rVV10 relaxation of the stack in our DFT code, 16 runs (172 atoms): 74 to 234 s each on 16 vCPUs (AMD EPYC)."]}